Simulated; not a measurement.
{"property": "core-level binding energies and their shifts (XPS)", "surface": "bare Cu(111)", "species": "AlH3(NEtMe2) ((ethyldimethylamine)trihydridoaluminium), after a reaction on the surface. It is split into C4H13AlN (bonded to the surface's Cu) and H (bonded to the surface's Cu). Within the adsorbate 1 Al–H bond opened.", "structure_from": "r²SCAN+rVV10 in our DFT code relaxed it, after a search with a learned potential. That search was for the whole adsorbate and met this product on the way, so other products may lie lower, and the barrier to it wasn't calculated. In that functional it lies at -2.15 eV from the clean slab and the free adsorbate.", "series": ["Core levels of the products of the adsorption of compounds of Al on bare Cu(111), changing the ligands", "Core levels of the products of the adsorption of AlH3(NEtMe2) on the metals, nitrides and oxides that meet in selective deposition, changing the surface"], "slab": "The slab was cut from the bulk crystal, with 4 atomic layers. The lowest 2 are held at the bulk's places. Here its cell has 64 Cu, Al, 14 H, 4 C and N in all, on 0.88 nm², which makes 1.14 of the added species per nm².", "definition": "A binding energy is the energy that takes one electron out of that atom's core shell, with the other electrons relaxed and the nuclei held, as in the main line of an X-ray photoelectron spectrum (XPS). It counts from the Fermi level. For a shift from a gas, the clean face's work function is added. A shift is this line less the other, so that a positive one is a higher binding energy. Its initial-state part is the change in the depth of the shell's Kohn–Sham level without a hole, and its final-state part is the rest, which is negative where the hole is better screened. Satellites, multiplets and vibrations are left out.", "method": "Plane-wave PAW DFT in VASP 6.6.1, in r²SCAN, RPBE and PBEsol, all on that one structure, with a cutoff of 450 eV, real-space projectors, Gaussian smearing of 0.15 eV, a shifted 4×4 mesh, and the Coulomb kernel cut off across the vacuum. The PAW files are Cu, Al_GW, H, C and N_GW. Each energy is the difference of two self-consistent total energies, with and without the hole (ΔSCF). The hole is spherical and has no spin, and the rest of the core is frozen. The runs have no spin. The electron goes to the Fermi level. Our own classical correction, for a charge and its mirror image with the calculated dipole, takes out the repulsion of the hole's periodic images. Charges are Bader's, from critic2, and count the hole's own. They're only a rough guide to a shift, since a hole makes its atom's basin swell, and the border between two atoms of one element moves easily. So a species' gain of Bader electrons overstates what the hole draws from the slab, most of all where its atom is bonded to the surface. A bond here is a distance within about 0.4 Å of the sum of two covalent radii. For H that is 0.3 Å, so a line's fragment may be named without an H that bridges to the surface.", "scale": "The calculation gives only differences, so each functional is made to match one measured line of each element, which no shift depends on: Al 2p3/2 at 72.7 eV from the Fermi level in aluminium (as given by Preobrajenski et al., 2021); N 1s at 405.52 eV in NH3 gas (as given by Jana and Herbert, 2023); C 1s at 290.84 eV in CH4 gas (as given by Wang and Chong, 2025); Cu 2p3/2 at 932.7 eV from the Fermi level in copper (as given by the X-Ray Data Booklet).", "known_errors": "Our lab check was on faces of metals, clean and with atoms or small molecules. r²SCAN missed 19 measured shifts of the substrate's own top atoms by 0.07 eV on average, or 20% of their mean size (RPBE by 0.06 eV and PBEsol by 0.06 eV), and by 0.1 at most, and had the right sign in 15 of the 15 of 0.2 eV or more. It missed 34 binding energies by 0.20 eV on average, or 0.05% (RPBE by 0.26 eV and PBEsol by 0.27 eV), and by 0.7 at most. In a change of those from one species or surface to another it missed by 0.29 eV, or 23% of the changes' mean size. That met our own marks. It had no case like this one, with such a species on this sort of substrate, so these values' errors may be larger. The scale of Al is set in a metallic crystal, and carries over to other materials less well. On such scales r²SCAN's binding energies of gases were off from measurements by -0.1 to +0.1 eV for Sn, -1.2 to -0.3 eV for Ti, -1.1 to -0.3 eV for Cr, +0.3 to +0.4 eV for Fe and +0.2 to +0.9 eV for Co (at most 0.3%), and no other element was tested. A distance between such a line and another element's has that error too, and shifts between like compounds should be surer. On the molecules by which we chose the PAW files, r²SCAN's shifts differed on average from those of all-electron PySCF, whose whole core relaxes, by 0.15 eV for Al (6%; 6 molecules; 0.09 eV in the final-state part alone), 0.04 eV for N (1%; 8 molecules; 0.02 eV in the final-state part alone), 0.05 eV for C (1%; 10 molecules; 0.03 eV in the final-state part alone) and 0.09 eV for Cu (16%; 3 molecules; 0.10 eV in the final-state part alone). In tests on Al, Cu or Ru, a line moved by 0.02 eV on average and 0.07 at most with the holes twice as far apart, at the same coverage (6 holes, in PBEsol); by 0.01 eV on average and 0.02 at most with a finer k-mesh (6 holes, in PBEsol); by 0.04 eV on average and 0.14 at most with a cutoff of 600 eV and exact projectors (6 holes, in r²SCAN). At the top of a tall species the holes' distance moved one by 0.11 eV. No thicker slab of a metal was tested. No shift of a surface species from a free molecule was checked against measurements, and such a one also has the error of the face's vacuum level. The lines are for this coverage, and include the field of the species in the other cells. In three PBEsol tests outside metals, a quarter of the coverage moved a line by 0.14 to 0.37 eV, or 14 to 27% of the species' change to the vacuum level. A line also depends on its structure: bonds 0.02 Å shorter moved one molecule's Hf 4f by 0.22 eV.", "substrate": {"about": "Its own lines are of a hole in a supercell of 64 atoms of the bulk crystal, at the slab's calculated lattice. The scales' crystals have lattices of their own, so even a pure metal's line can differ a little from the one that sets its scale.", "binding_energy_eV": {"Cu 2p3/2": {"r²SCAN": 932.8, "RPBE": 932.81, "PBEsol": 932.81}}, "clean_face's_work_function_eV": {"r²SCAN": 4.85, "RPBE": 4.61, "PBEsol": 4.92}, "work_function_with_the_species_in_r²SCAN_eV": 3.01}, "lines": [{"line": "Al 2p3/2", "atom": "Al1", "which_is": "Al in C4H13AlN, bonded to 2 H and N, and to 3 Cu of the surface", "atoms_like_it_with_itself": 1, "bond_lengths_ang": {"H": [1.59, 1.77], "N": [2.06], "surface Cu": [2.38, 2.45, 2.76]}, "height_over_the_clean_face's_outermost_heavy_atom_ang": 2.1, "binding_energy_eV": {"r²SCAN": 73.0, "RPBE": 73.04, "PBEsol": 72.96}, "shifts": [{"from": "free AlH3(NEtMe2)'s Al bonded to 3 H and N", "eV": {"r²SCAN": -0.56, "RPBE": -0.73, "PBEsol": -0.47}, "initial-state_part_in_r²SCAN_eV": 2.52, "final-state_part_in_r²SCAN_eV": -3.08}], "in_r²SCAN": {"bader_charge_without_and_with_the_hole_e": [2.05, 1.31], "species'_gain_of_bader_electrons_with_the_hole": 1.38, "correction_for_the_hole's_images_already_included_eV": -0.01}}, {"line": "N 1s", "atom": "N2", "which_is": "N in C4H13AlN, bonded to 3 C and Al", "atoms_like_it_with_itself": 1, "bond_lengths_ang": {"C": [1.48, 1.49, 1.5], "Al": [2.06]}, "height_over_the_clean_face's_outermost_heavy_atom_ang": 3.5, "doubt": "With a hole in every cell the work function is under 2 eV, so the species probably draws too many electrons. In one such test, putting the holes twice as far apart cut those by 30%, and the line by 0.11 eV.", "binding_energy_eV": {"r²SCAN": 401.21, "RPBE": 401.25, "PBEsol": 401.24}, "shifts": [{"from": "free AlH3(NEtMe2)'s N bonded to 3 C and Al", "eV": {"r²SCAN": -0.27, "RPBE": -0.42, "PBEsol": -0.31}, "initial-state_part_in_r²SCAN_eV": 1.5, "final-state_part_in_r²SCAN_eV": -1.77}], "in_r²SCAN": {"bader_charge_without_and_with_the_hole_e": [-1.27, -1.2], "species'_gain_of_bader_electrons_with_the_hole": 0.59, "correction_for_the_hole's_images_already_included_eV": -0.16}}, {"line": "C 1s", "atom": "C3", "which_is": "C in C4H13AlN, bonded to 2 H, N and C", "atoms_like_it_with_itself": 1, "bond_lengths_ang": {"H": [1.1, 1.1], "N": [1.5], "C": [1.51]}, "height_over_the_clean_face's_outermost_heavy_atom_ang": 3.3, "doubt": "With a hole in every cell the work function is under 2 eV, so the species probably draws too many electrons. In one such test, putting the holes twice as far apart cut those by 30%, and the line by 0.11 eV.", "binding_energy_eV": {"r²SCAN": 286.4, "RPBE": 286.39, "PBEsol": 286.3}, "shifts": [{"from": "free AlH3(NEtMe2)'s C bonded to 2 H, N and C", "eV": {"r²SCAN": -0.82, "RPBE": -0.98, "PBEsol": -0.85}, "initial-state_part_in_r²SCAN_eV": 1.13, "final-state_part_in_r²SCAN_eV": -1.95}], "in_r²SCAN": {"bader_charge_without_and_with_the_hole_e": [0.29, -0.77], "species'_gain_of_bader_electrons_with_the_hole": 0.49, "correction_for_the_hole's_images_already_included_eV": -0.12}}, {"line": "C 1s", "atom": "C4", "which_is": "C in C4H13AlN, bonded to 3 H and N", "atoms_like_it_with_itself": 2, "bond_lengths_ang": {"H": [1.09, 1.09, 1.09], "N": [1.49]}, "height_over_the_clean_face's_outermost_heavy_atom_ang": 3.6, "doubt": "With a hole in every cell the work function is under 2 eV, so the species probably draws too many electrons. In one such test, putting the holes twice as far apart cut those by 30%, and the line by 0.11 eV.", "binding_energy_eV": {"r²SCAN": 286.68, "RPBE": 286.64, "PBEsol": 286.52}, "shifts": [{"from": "free AlH3(NEtMe2)'s C bonded to 3 H and N", "eV": {"r²SCAN": -0.47, "RPBE": -0.66, "PBEsol": -0.52}, "initial-state_part_in_r²SCAN_eV": 1.27, "final-state_part_in_r²SCAN_eV": -1.74}], "in_r²SCAN": {"bader_charge_without_and_with_the_hole_e": [0.3, -0.81], "species'_gain_of_bader_electrons_with_the_hole": 0.53, "range_of_the_like_atoms'_initial-state_shifts_from_this_one_eV": [0.0, 0.15], "correction_for_the_hole's_images_already_included_eV": -0.12}}, {"line": "C 1s", "atom": "C5", "which_is": "C in C4H13AlN, bonded to 3 H and C", "atoms_like_it_with_itself": 1, "bond_lengths_ang": {"H": [1.09, 1.09, 1.09], "C": [1.51]}, "height_over_the_clean_face's_outermost_heavy_atom_ang": 3.4, "doubt": "With a hole in every cell the work function is under 2 eV, so the species probably draws too many electrons. In one such test, putting the holes twice as far apart cut those by 30%, and the line by 0.11 eV.", "binding_energy_eV": {"r²SCAN": 285.44, "RPBE": 285.45, "PBEsol": 285.32}, "shifts": [{"from": "free AlH3(NEtMe2)'s C bonded to 3 H and C", "eV": {"r²SCAN": -0.68, "RPBE": -0.86, "PBEsol": -0.73}, "initial-state_part_in_r²SCAN_eV": 1.13, "final-state_part_in_r²SCAN_eV": -1.81}], "in_r²SCAN": {"bader_charge_without_and_with_the_hole_e": [0.01, -1.14], "species'_gain_of_bader_electrons_with_the_hole": 0.46, "correction_for_the_hole's_images_already_included_eV": -0.12}}, {"line": "Cu 2p3/2", "atom": "Cu6", "which_is": "surface Cu bonded to H and 9 Cu, and to Al of the species", "atoms_like_it_with_itself": 2, "bond_lengths_ang": {"H": [1.72], "Cu": "2.51 to 2.59", "species Al": [2.45]}, "height_over_the_clean_face's_outermost_heavy_atom_ang": 0.1, "binding_energy_eV": {"r²SCAN": 933.17, "RPBE": 933.17, "PBEsol": 933.18}, "shifts": [{"from": "the substrate's own line", "eV": {"r²SCAN": 0.37, "RPBE": 0.36, "PBEsol": 0.37}, "initial-state_part_in_r²SCAN_eV": 0.52, "final-state_part_in_r²SCAN_eV": -0.15}], "in_r²SCAN": {"bader_charge_without_and_with_the_hole_e": [-0.32, 0.2], "correction_for_the_hole's_images_already_included_eV": 0.0}}, {"line": "Cu 2p3/2", "atom": "Cu7", "which_is": "surface Cu bonded to H and 9 Cu", "atoms_like_it_with_itself": 2, "bond_lengths_ang": {"H": [1.76], "Cu": "2.51 to 2.55"}, "height_over_the_clean_face's_outermost_heavy_atom_ang": 0.0, "binding_energy_eV": {"r²SCAN": 932.7, "RPBE": 932.71, "PBEsol": 932.71}, "shifts": [{"from": "the substrate's own line", "eV": {"r²SCAN": -0.11, "RPBE": -0.1, "PBEsol": -0.1}, "initial-state_part_in_r²SCAN_eV": -0.17, "final-state_part_in_r²SCAN_eV": 0.06}], "in_r²SCAN": {"bader_charge_without_and_with_the_hole_e": [0.07, 0.56], "range_of_the_like_atoms'_initial-state_shifts_from_this_one_eV": [0.0, 0.08], "correction_for_the_hole's_images_already_included_eV": 0.0}}, {"line": "Cu 2p3/2", "atom": "Cu8", "which_is": "surface Cu bonded to 9 Cu, and to Al of the species", "atoms_like_it_with_itself": 1, "bond_lengths_ang": {"Cu": "2.48 to 2.58", "species Al": [2.76]}, "height_over_the_clean_face's_outermost_heavy_atom_ang": 0.0, "binding_energy_eV": {"r²SCAN": 932.66, "RPBE": 932.66, "PBEsol": 932.66}, "shifts": [{"from": "the substrate's own line", "eV": {"r²SCAN": -0.14, "RPBE": -0.15, "PBEsol": -0.16}, "initial-state_part_in_r²SCAN_eV": -0.29, "final-state_part_in_r²SCAN_eV": 0.15}], "in_r²SCAN": {"bader_charge_without_and_with_the_hole_e": [-0.07, 0.43], "correction_for_the_hole's_images_already_included_eV": 0.0}}], "agreement_of_the_functionals": {"shifts_whose_sign_they_agree_on": 7, "shifts_whose_sign_they_disagree_on": 0, "other_shifts_within_0.1_eV_of_zero_in_one_or_more": 1, "their_mean_span": "0.12 eV, or 29% of the shifts' mean size"}, "clean_face's_top_atoms'_binding_energies_in_r²SCAN_eV": ["Cu bonded to 9 Cu, 0.0 Å deep: 932.48", "Cu bonded to 12 Cu, 2.0 Å deep: 932.77"], "structure": {"about": "In Å, with z along the outward normal. The atoms with lines are numbered, and the rest of the species and the slab's nearest atoms follow.", "cell_ang": [[10.07, 0.0, 0.0], [-5.035, 8.721, 0.0], [0.0, 0.0, 22.0]], "atoms": ["Al1 0.00 0.00 0.00", "N2 0.40 1.42 1.45", "C3 -0.08 2.82 1.20", "C4 1.88 1.46 1.54", "C5 -1.58 3.01 1.29", "Cu6 1.34 0.41 -2.01", "Cu7 2.59 -1.77 -2.03", "Cu8 0.06 -1.79 -2.10", "H 0.18 -1.25 0.97", "H -1.70 0.28 -0.40", "C -0.14 0.92 2.73", "H -1.82 4.00 0.91", "H -1.95 2.93 2.31", "H -2.11 2.29 0.66", "H 0.28 3.10 0.20", "H 0.43 3.47 1.92", "H -1.21 0.76 2.65", "H 0.34 -0.03 2.97", "H 0.07 1.64 3.52", "H 2.27 0.45 1.63", "H 2.18 2.05 2.42", "H 2.29 1.92 0.64", "Cu -1.26 0.42 -1.98", "H 2.61 -0.29 -1.09", "Cu 0.07 2.59 -2.09", "Cu -1.19 -1.04 -4.10", "Cu 0.07 -3.23 -4.12", "Cu 1.32 -3.94 -2.08", "Cu -1.20 -3.95 -2.08", "Cu 1.33 -1.05 -4.13", "Cu 3.84 -3.95 -2.09", "Cu 3.84 0.42 -2.05", "Cu 0.06 1.11 -4.07", "Cu 2.58 -3.21 -4.10", "Cu 5.10 -1.78 -2.08", "Cu 3.85 -1.05 -4.12", "Cu -2.47 -1.79 -2.08", "Cu 2.58 2.62 -2.10", "Cu 2.58 1.13 -4.12", "Cu 6.32 0.41 -2.09", "Cu 2.56 -6.09 -2.10", "Cu 6.35 -3.96 -2.08", "Cu -2.45 -3.23 -4.11", "Cu 1.33 3.30 -4.12", "Cu 5.10 -3.23 -4.11"]}, "run_times": ["the ground state of a slab in VASP, in PBEsol and then RPBE and then r²SCAN (84 atoms): 2,303 s on 16 vCPUs (AMD EPYC).", "a core hole of a slab in VASP, in PBEsol and then RPBE and then r²SCAN, 8 runs (84 atoms): 1,765 to 3,183 s each on 16 vCPUs (AMD EPYC)."]}